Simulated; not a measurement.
{"formula": "CrSe3", "space_group": "P2_1/m", "property": "altermagnetism and spin splitting", "method": {"name": "r²SCAN+rVV10", "program": "dft", "known_error": "Its classing of a given order agreed with a second analysis for all 137 antiferromagnets in our tests, so it is as sure as the calculated order and structure."}, "notes": ["These values belong to the calculated collinear order, which may well not be the real one, and another order would have others.", "The remaining notes are on the crystal's structure and ground state.", "r²SCAN+rVV10 can choose the wrong magnetic order, or give one to a crystal that really has none."], "caution": "The crystal's structure or ground state is in some doubt; see the notes after the results.", "values": {"is_altermagnet": false, "largest_spin_moment_within_a_sphere_μB": 2.52}, "structure": {"cell": {"a": 6.919, "b": 3.477, "c": 7.61, "beta": 96.18}, "sites": [["Cr", "2e", 0.2029, 0.25, 0.1419], ["Se", "2e", 0.5377, 0.25, 0.7392], ["Se", "2e", 0.8369, 0.25, 0.0944], ["Se", "2e", 0.8294, 0.25, 0.6175]], "relaxed_in": "r²SCAN+rVV10", "starting_structure": "a calculated one from the Open Quantum Materials Database"}, "ground_state": {"method": "r²SCAN+rVV10", "program": "dft", "energy_above_hull_meV_per_atom": 106, "magnetic_order": "antiferromagnetic", "kind_of_order_is_decided_in_this_method": false}, "notes_on_the_results": {"notes": ["In the calculated order, spins are parallel out to 6.20 Å, and opposed in all of the Cr–Cr pairs at 6.63 Å and in all at 6.69 Å. The real crystal's pattern can be another.", "It isn't an altermagnet, since a translation takes one spin's atoms to the other's, which makes the two spins' bands the same at every k-point. None of the orders that were searched is one.", "The remaining notes are on the crystal's structure and ground state.", "The crystal's relaxation moved far from the starting structure.", "Another structure of this formula, one built by analogy with a form of CrTe₃, in space group P2_1/c, lies 102 meV per atom below the crystal.", "The magnetic order is undecided, since the lowest states are too close to rank with confidence.", "Calculated moments can open a gap as narrow as this crystal's in one that is really a metal, as r²SCAN's do in TaSe₂, though a real gap may also be wider."]}}